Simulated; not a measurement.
{"formula": "Pd2As", "space_group": "Cmc2_1", "property": "relaxed structure and formation energy", "method": {"name": "r²SCAN", "program": "dft", "known_error": "On compounds other than oxides and halides in our tests, it missed measured formation enthalpies by 0.06 eV per atom and volumes by 1.6% on average. Its competing phases and elements may have used any of our builds. Put on one zero, their energies agreed within 0.13 meV per atom in nine of ten, but about one magnetic run in fifty ended in another state."}, "notes": ["A learned potential took the relaxation's first steps, and DFT finished it. No distortion of lower symmetry was looked for, except any that an order of spins or orbitals brings, so the crystal may be unstable against one.", "The hull is built from a list of measured and predicted phases of these elements, in the same method. Most of those were relaxed by a learned potential and then loosely by DFT, which in a few left the potential's cell as it was.", "In our tests the cohesive energies of 22 transition metals missed by 0.4 eV per atom on average, and a compound carries its elements' errors in proportion.", "The states at the Fermi level are averaged over about 0.1 eV.", "A label such as Pd1 counts that element's sites, in the structure's order."], "values": {"formation_energy_eV_per_atom": -0.372, "energy_above_hull_meV_per_atom": 1, "cohesive_energy_eV_per_atom": 4.06, "band_gap_eV": 0.0, "states_at_fermi_level_per_eV_per_atom": 0.28, "unenhanced_sommerfeld_coefficient_mJ_per_K2_per_mol_of_atoms": 0.67, "density_g_per_cm3": 10.18, "volume_Å3_per_atom": 15.65, "magnetic_order": "none", "dimensions_of_bonding": 3, "is_polar": true, "nearest_neighbours_Å": {"Pd–As": 2.48}, "neighbours": {"Pd1": "5 As (2 at 2.55, 2 at 2.76 and 1 at 3.17 Å) and 6 Pd (2 at 2.86, 2 at 2.89 and 2 at 2.90 Å)", "Pd2": "5 As (2 at 2.56, 1 at 2.57 and 2 at 2.89 Å) and 5 Pd (1 at 2.80, 2 at 2.87 and 2 at 2.90 Å)", "Pd3": "4 As (2 at 2.48, 1 at 2.56 and 1 at 2.65 Å) and 6 Pd at 2.80 to 2.87 Å", "Pd4": "4 As (1 at 2.49, 1 at 2.55 and 2 at 2.68 Å) and 7 Pd (1 at 2.85, 2 at 2.89 and 4 at 2.90 Å)", "As1": "9 Pd at 2.48 to 3.17 Å", "As2": "9 Pd at 2.49 to 2.76 Å"}, "lowest_mixture_of_other_formulas": [{"formula": "Pd7As3", "space_group": "R-3", "share_of_atoms": 0.909, "formation_energy_eV_per_atom": -0.376, "structure_is_by_analogy": true}, {"formula": "PdAs2", "space_group": "Pa-3", "share_of_atoms": 0.091, "formation_energy_eV_per_atom": -0.345, "structure_is_from": "the Materials Project"}], "energy_above_that_mixture_meV_per_atom": 1}, "measured": ["Measured at an unlisted temperature: a = 3.245 Å, b = 16.844 Å and c = 6.576 Å (Bälz and Schubert, Journal of the Less Common Metals, 1969; COD 9012381). The relaxed volume is 4.5% larger. In the measured cell, the relaxed fractional coordinates put every atom within 0.13 Å of its measured place.", "Measured on AsPd2 (Fe2P type (C22), P-62m): band gap 0 eV (a metal, no gap).", "Measured on AsPd2 (phase not stated): band gap 0 eV (a metal, no gap).", "Measured on Pd2As (palladoarsenide, P2/m): density 10.54 g/cm³ (X-ray density).", "Measured on Pd2As (palladoarsenide, P2/m): density 10.4 g/cm³.", "Measured: volume 14.98 Å³/atom (diffraction)."], "structure": {"cell": {"a": 3.384, "b": 16.879, "c": 6.575}, "sites": [["Pd", "4a", 0, 0.04, 0], ["Pd", "4a", 0, 0.1677, 0.3727], ["Pd", "4a", 0, 0.3233, 0.5218], ["Pd", "4a", 0, 0.4161, 0.159], ["As", "4a", 0, 0.2016, 0.7533], ["As", "4a", 0, 0.4414, 0.7866]], "relaxed_in": "r²SCAN", "before_relaxation": {"source": "a measured one from the Crystallography Open Database", "space_group": "Cmc2_1", "cell": {"a": 3.245, "b": 16.844, "c": 6.576}, "sites": [["Pd", "4a", 0, 0.0356, 0], ["Pd", "4a", 0, 0.173, 0.393], ["Pd", "4a", 0, 0.3276, 0.542], ["Pd", "4a", 0, 0.4108, 0.1647], ["As", "4a", 0, 0.2073, 0.7744], ["As", "4a", 0, 0.4433, 0.8116]]}}, "notes_on_the_results": {"notes": ["Through its 4 to 5 As, each Pd shares a face with 0 to 1 Pd, edges with 5 to 12 Pd, and corners with 16 to 19 Pd (Pd–As–Pd 78 to 176°).", "The formation energy is relative to fcc Pd (ferromagnetic in r²SCAN, unlike the real metal; the moments lower that metal by about 10 meV per Pd atom) and black As (not its usual form).", "Another structure of this formula, one from the Materials Project in space group P-62m, lies 13 meV per atom above the crystal.", "The relaxed crystal is itself among the listed phases, one from the Materials Project, and the Materials Project or the COD lists a sample in its space group.", "No lower state came from starting with parallel spins.", "It has no gap, as the valence and conduction bands overlap, by at least 0.69 eV."]}, "run_times": {"relaxation_and_ground_state": ["r²SCAN single point, 3 runs (12 atoms): from 21 s (60 k-points, spin-polarised) to 49 s (450 k-points) on 4 vCPUs (AMD EPYC), summing to 1.7 min.", "r²SCAN single point, 2 runs (12 atoms, 240 k-points, spin-polarised, light settings): 14 to 16 s each on 16 vCPUs (AMD EPYC).", "r²SCAN relaxation (12 atoms, 240 k-points, 8 steps): 30 s on 16 vCPUs (AMD EPYC).", "r²SCAN single point with band energies, 2 runs (12 atoms, 240 k-points): 24 s (bands at 209 k-points) and 45 s (bands at 673 k-points) on 16 vCPUs (AMD EPYC).", "r²SCAN single point with band energies (12 atoms, 240 k-points, bands at 29 k-points): 31 s on 4 vCPUs (AMD EPYC).", "Together these used 43 vCPU-minutes."]}}